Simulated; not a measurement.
{"formula": "Ba3FeN3", "space_group": "P6_3/m", "property": "effective masses", "method": {"name": "r²SCAN without spin–orbit coupling or phonons, as the bare bands' conductivity masses, averaged over each edge's carriers at 300 K", "program": "The DFT code and BoltzTraP2 26.3.1", "known_error": "We have no test on magnets, whose masses depend strongly on the functional."}, "notes": ["A carrier's mass is the harmonic mean over directions.", "The distance to the next band is the least at one k-point, among the states within 0.1 eV of the edge.", "The moments are held in their order, which a real crystal may have lost at 300 K. Another order, even of nearly the same energy, can halve or double a heavy mass.", "The remaining notes are on the crystal's structure and ground state.", "r²SCAN can choose the wrong magnetic order, or give one to a crystal that really has none."], "caution": "Some of these results are doubtful; see the notes after them.", "structure": {"cell": {"a": 8.103, "c": 5.556}, "sites": [["Ba", "6h", 0.3634, 0.0837, 0.25], ["Fe", "2c", "1/3", "2/3", 0.25], ["N", "6h", 0.1294, 0.6823, 0.25]], "relaxed_in": "r²SCAN", "starting_structure": "a calculated one from the Materials Project"}, "values": {"electron_mass_mₑ": 2.1, "electron_masses_by_direction_mₑ": {"in the ab plane": 2.8, "along c": 1.4}, "electron_density_of_states_mass_mₑ": 4.1, "effective_density_of_conduction_states_at_300_K_per_cm3": 2.1e+20, "conduction_bottom_at": "H", "distance_to_the_next_conduction_band_of_its_spin_eV": 0.0, "hole_mass_mₑ": 0.24, "hole_masses_by_direction_mₑ": {"in the ab plane": 0.18, "along c": 0.59}, "hole_density_of_states_mass_mₑ": 0.22, "effective_density_of_valence_states_at_300_K_per_cm3": 2.7e+18, "valence_top_at": "A", "distance_to_the_next_valence_band_of_its_spin_eV": 1.25}, "ground_state": {"method": "r²SCAN", "program": "dft", "energy_above_hull_meV_per_atom": 0, "magnetic_order": "antiferromagnetic"}, "notes_on_the_results": {"notes": ["The real crystal may be a metal, without these band edges.", "The remaining notes are on the crystal's structure and ground state.", "Calculated moments can open a gap as narrow as this crystal's in one that is really a metal, as r²SCAN's do in TaSe₂, though a real gap may also be wider."]}, "run_times": {"this_property": ["r²SCAN single point with band energies, 6 runs (14 atoms, 175 k-points, spin-polarised): from 22 s (bands at 55 k-points) to 82 s (bands at 320 k-points) on 16 vCPUs, summing to 4.9 min.", "BoltzTraP2, band interpolation and Boltzmann transport (14 atoms, 8 bands, 302 irreducible k-points): 15 s on 4 vCPUs (Intel Xeon).", "Together these used 79 vCPU-minutes."]}}